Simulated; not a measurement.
{"formula": "MgGaAlTe4", "space_group": "I-4", "property": "refractive index and optical absorption", "method": {"name": "r²SCAN+rVV10 by independent particles, moved to HSE06's gap, without excitons, local fields, phonons or spin–orbit coupling", "program": "dft", "known_error": "In our tests on 54 crystals with direct gaps over 1.2 eV, it missed the refractive index measured below the gap by 3% on average, while Abbe numbers were about a quarter too high, and absorption near the edge was often only half the measured."}, "notes": ["The onsets share the error of HSE06's gap. In our tests on 150 semiconductors to which it gave 1 to 4 eV, HSE06 missed the measured gap by 0.3 eV on average, and was up to about 1 eV too narrow in ionic ones.", "The remaining notes are on the crystal's structure and ground state.", "The gap in r²SCAN+rVV10 is typically 20 to 30% too narrow, by our tests.", "With spin–orbit coupling a gap in r²SCAN+rVV10 is usually too narrow, so it needn't be nearer the real one than the gap without."], "caution": "Some of these results are doubtful; see the notes after them.", "values": {"refractive_index_at_long_wavelengths": 2.68, "electronic_permittivity": 7.17, "refractive_index_at_589_nm": 2.98, "refractive_index_at_589_nm_by_polarisation": {"across c": 2.96, "along c": 3.02}, "birefringence_at_long_wavelengths": 0.026, "birefringence_at_589_nm": 0.06, "abbe_number": null, "onset_of_direct_absorption_at_1_per_μm_eV": 2.59, "onset_above_band_gap_eV": 0.44, "onset_of_direct_absorption_at_10_per_μm_eV": 2.82, "direct_absorption_at_589_nm_per_μm": 0, "efficiency_of_an_ideal_solar_cell_0.5_μm_thick_by_direct_absorption_percent": 8.7}, "structure": {"cell": {"a": 6.186, "c": 11.712}, "sites": [["Mg", "2a", 0, 0, 0], ["Ga", "2b", 0, 0, 0.5], ["Al", "2c", 0, 0.5, 0.25], ["Te", "8g", 0.2284, 0.2477, 0.637]], "relaxed_in": "r²SCAN+rVV10", "starting_structure": "a calculated one, made by putting other elements into a structure from the Materials Project or the Crystallography Open Database and relaxing it with the learned potential PET-OMat"}, "ground_state": {"method": "r²SCAN+rVV10", "program": "dft", "energy_above_hull_meV_per_atom": 0, "magnetic_order": "none"}, "notes_on_the_results": {"notes": ["Every transition is moved up by 0.36 eV, which makes the least direct gap 2.55 eV, as in HSE06. The band gap in HSE06 is 2.16 eV, and without phonons nothing is absorbed between the two.", "The transition across r²SCAN+rVV10's least direct gap, at Γ, is allowed: its Kane energy 2|p|²/m is 4.33 eV, as a mean over polarisations (6.5 across c and 0.00 along c). That is summed over the 2 transitions within about 0.03 eV of the lowest. Another strong transition lies only 0.07 eV higher, and isn't counted.", "The polarisations' onsets lie close together: their spread, from where one reaches 1 per μm to where all do, is 0.05 eV.", "Up to 10 eV, the mean ε₂, smoothed, has peaks of 5.4 at 3.1 eV and 14 at 5.3 eV.", "The mean index rises by 0.3921 from 656 to 486 nm, for an Abbe number of 5.0, which doesn't count, since the crystal absorbs at or near those wavelengths.", "Sunlight (AM1.5G) offers 11.4 mA/cm² above the band gap of 2.16 eV, of which a film 500 nm thick on a mirror, with no reflection at its front, absorbs 5.2 by direct transitions. With only the radiative loss of a perfect absorber with that gap, a film's efficiency would be 8.7%. With so indirect a gap a real film also absorbs with a phonon's help, as silicon does, and could be far more efficient.", "Spin–orbit coupling, which is left out, narrows the least direct gap by 0.30 eV, and may move the onsets by as much."]}, "run_times": {"this_property": ["HSE06 single point with band energies (7 atoms, 4×4×4 k-mesh, bands at 1 k-point): 19 s on 16 vCPUs (AMD EPYC).", "r²SCAN+rVV10 single point with independent-particle optics, 2 runs (7 atoms, 75 k-points): 22 s (1 k-point for the optics, 15 empty bands) and 91 s (40 empty bands) on 4 vCPUs (AMD EPYC).", "Together these used 13 vCPU-minutes."]}}